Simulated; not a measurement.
{"formula": "C22H18CuN10O14S4", "space_group": "P-1", "property": "magnetic ground state among collinear orders", "method": {"name": "r²SCAN+rVV10", "program": "dft", "known_error": "On insulators without a U in our tests, it told rightly whether a magnet has a net moment or is an antiferromagnet in 124 of 135, missed measured ordered moments by 0.4 μB on average, and gave an order to 9 of 22 that really have none. Its competing phases and elements may have used any of our builds. Put on one zero, their energies agreed within 0.13 meV per atom in nine of ten, but about one magnetic run in fifty ended in another state."}, "notes": ["The moments are spins alone, and a site's is that within a sphere whose radius is about 0.4 of its atom's shortest bond.", "A label such as O1 counts that element's sites, in the structure's order.", "Without a U, the gap in r²SCAN+rVV10 of a compound with moments on an open d shell can be several times too narrow."], "caution": "Some of these results are doubtful; see the notes after them.", "values": {"magnetic_order": "ferromagnetic", "kind_of_order_is_decided_in_this_method": false, "net_moment_μB_per_formula_unit": 1.0, "magnetisation_T": 0.016, "site_moments_μB": {"Cu": 0.66, "O1": 0.06, "N1": 0.05}}, "structure": {"cell": {"a": 8.105, "b": 9.682, "c": 10.518, "alpha": 110.34, "beta": 100.06, "gamma": 99.56}, "sites": [["Cu", "1a", 0, 0, 0], ["C", "2i", 0.0411, 0.4545, 0.7845], ["C", "2i", 0.0738, 0.2835, 0.9566], ["C", "2i", 0.0779, 0.7496, 0.1544], ["C", "2i", 0.0908, 0.669, 0.2397], ["C", "2i", 0.1093, 0.1784, 0.4189], ["C", "2i", 0.1567, 0.9614, 0.7574], ["C", "2i", 0.1883, 0.4994, 0.8935], ["C", "2i", 0.2042, 0.4142, 0.9734], ["C", "2i", 0.3348, 0.0383, 0.8443], ["C", "2i", 0.4602, 0.2959, 0.501], ["C", "2i", 0.4832, 0.4205, 0.4443], ["O", "2i", 0.0966, 0.2131, 0.0366], ["O", "2i", 0.1076, 0.5013, 0.398], ["O", "2i", 0.1462, 0.6473, 0.7197], ["O", "2i", 0.2466, 0.9091, 0.0821], ["O", "2i", 0.3397, 0.9118, 0.2894], ["O", "2i", 0.4291, 0.602, 0.1404], ["O", "2i", 0.4244, 0.3687, 0.1131], ["N", "2i", 0.0219, 0.9339, 0.8057], ["N", "2i", 0.0255, 0.5396, 0.6957], ["N", "2i", 0.1291, 0.1462, 0.2922], ["N", "2i", 0.231, 0.8651, 0.1776], ["N", "2i", 0.363, 0.4637, 0.0835], ["H", "2i", 0.2063, 0.7009, 0.3225], ["H", "2i", 0.2901, 0.5971, 0.9119], ["H", "2i", 0.3346, 0.0873, 0.9544], ["H", "2i", 0.3929, 0.1277, 0.8134], ["H", "2i", 0.4155, 0.957, 0.8303], ["H", "2i", 0.3704, 0.3981, 0.3596], ["H", "2i", 0.4065, 0.5894, 0.6027], ["H", "2i", 0.4531, 0.1848, 0.4225], ["H", "2i", 0.4346, 0.679, 0.4077], ["S", "2i", 0.1018, 0.8905, 0.5772], ["S", "2i", 0.2712, 0.2731, 0.5715]], "relaxed_in": "r²SCAN+rVV10", "starting_structure": "a measured one from the Crystallography Open Database"}, "ground_state": {"method": "r²SCAN+rVV10", "program": "dft", "energy_above_hull_meV_per_atom": 519}, "notes_on_the_results": {"notes": ["Its volume ends 7% smaller than in the measured structure from which it began. The calculation leaves out thermal and zero-point expansion.", "The magnetic order is undecided, since the lowest states are too close to rank with confidence. One of them has opposed spins and no net moment, and the values are for another. The spins lie 8.1 Å or more apart and hardly couple, so they would be paramagnetic at all but the lowest temperatures.", "This is the lowest state found from nine collinear starts. With the full k-points, and relaxed only where that promised a gain, the best other state, in which the share of Cu–Cu pairs that are opposed is all at 8.10 Å, all at 9.68 Å and none at 10.52 Å, lies within 0.1 meV per Cu of it."]}}